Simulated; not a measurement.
{"formula": "Sc4PdCu2Zn", "space_group": "R-3m", "property": "orbital make-up of the electronic states", "method": {"name": "r²SCAN, with Löwdin's projections of the states", "program": "our DFT code", "known_error": "In our tests on 61 crystals, our DFT code and VASP agreed within 0.05 eV on a centre and 1 point on a share nine times in ten, but another choice of orbitals often changes a share by 10 to 60% of itself, and typically moves a centre by 0.1 eV, or by 0.3 for an early metal's d and 0.7 for a metal's p."}, "notes": ["Our DFT code projects the states on free atoms' orbitals, made orthogonal by Löwdin's method, and our own script averages over energy, so counts and shares are approximate.", "A shell's centre is the mean energy of the middle 80% of its filled states, over all its element's atoms, and its marks are the means around their 10% and 90% points. Its count includes its share of the bonds, so a formally empty shell has one too.", "In our tests against measurement (in arXiv:1505.05245 and arXiv:2007.11150), r²SCAN put the d states of Zn and Cd 1.6 to 3.2 eV too high.", "Energies are from the Fermi level, and states are counted down to −12 eV, or −17 for Sc 3d and Zn 3d. A shell may have gaps between its marks, so its centre is a mean and needn't be a level. Weight in a distant band can pull a mark far out, and the centre too.", "Densities of states are of both spins, and are converged to about 5%, except beside narrow peaks and in dips. Those at the Fermi level are averaged over about 0.1 eV, so beside a steep edge they take in its tail.", "The rest of the states lies in shells that aren't named, such as most elements' outer s, or in no orbital, as between the atoms. Most metals' empty p shells aren't projected on, so their neighbours' counts and shares take in part of that weight.", "The d shell of Sc is wide enough to take in part of the neighbours' states, so its weight in the filled states and at the Fermi level can be too high."], "values": {"filled_shells": {"Sc 3d": {"electrons_per_atom": 1.9, "centre_eV": -1.93, "lower_mark_eV": -4.4, "upper_mark_eV": -0.3}, "Pd 4d": {"electrons_per_atom": 9.3, "centre_eV": -3.82, "lower_mark_eV": -4.4, "upper_mark_eV": -2.8}, "Cu 3d": {"electrons_per_atom": 9.7, "centre_eV": -3.27, "lower_mark_eV": -3.8, "upper_mark_eV": -2.7}, "Zn 3d": {"electrons_per_atom": 9.9, "centre_eV": -7.3, "lower_mark_eV": -7.3, "upper_mark_eV": -7.2}}, "states_at_the_fermi_level_per_eV_per_atom": 0.57, "mean_states_per_eV_per_atom_in_ranges_from_the_fermi_level": {"−1.5 to 0 eV": 0.58, "−0.3 to 0 eV": 0.56, "0 to 0.3 eV": 0.72, "0 to 1.5 eV": 0.94}, "shares_at_the_fermi_level_percent": {"Sc 3d": 64, "Cu 3d": 4, "Pd 4d": 3, "the rest": 28}, "states_at_the_fermi_level_per_eV_per_atom_of_its_element": {"Sc 3d": 0.73, "Pd 4d": 0.14, "Cu 3d": 0.095, "Zn 3d": 0.015}}, "structure": {"cell": {"a": 4.63, "c": 22.743}, "sites": [["Sc", "6c", 0, 0, 0.1237], ["Sc", "6c", 0, 0, 0.3741], ["Pd", "3a", 0, 0, 0], ["Cu", "6c", 0, 0, 0.2461], ["Zn", "3b", 0, 0, 0.5]], "relaxed_in": "r²SCAN", "starting_structure": "a calculated one from the Alexandria database"}, "ground_state": {"method": "r²SCAN", "program": "our DFT code", "energy_above_hull_meV_per_atom": 2, "magnetic_order": "none"}, "notes_on_the_results": {"notes": ["Within 1.5 eV of the Fermi level the density of states, per eV and atom and averaged over about 0.1 eV, is highest (1.41) at +1.40 eV. Within 1.5 eV of the Fermi level it is lowest (0.29) at the lower end of that range."]}, "run_times": {"this_property": ["Our DFT code, r²SCAN single point with density of states (8 atoms, 9×9×9 k-mesh, 17×17×17 k-mesh for the density of states): 25 s on 16 vCPUs (AMD EPYC)."]}}